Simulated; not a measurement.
{"formula": "Mg14HfZn", "space_group": "Amm2", "property": "electric field gradients and quadrupole couplings", "method": {"name": "r²SCAN", "program": "dft", "known_error": "In our tests on 74 crystals, 83 quadrupole couplings of various elements lay typically 10% from the measured ones, and within 25% four times in five, though small ones can be far off."}, "notes": ["The gradients are for atoms at rest. Vzz is the tensor's principal value of largest size. A coupling is the size of eQVzz/h, for the isotope's tabulated quadrupole moment Q (Stone, IAEA, INDC(NDS)-0833, 2021). A site's number counts its element's sites in the structure's order.", "Spin–orbit coupling is left out, which can move the gradients at and beside Hf. In our tests it moved some heavy elements' by next to nothing, and Bi's in Bi₂Se₃ by over half."], "caution": "Some of these results are doubtful; see the notes after them.", "structure": {"cell": {"a": 10.072, "b": 6.206, "c": 11.086}, "sites": [["Mg", "2a", 0, 0, 0.0009], ["Mg", "2a", 0, 0, 0.5], ["Mg", "4c", 0.2493, 0, 0.6627], ["Mg", "4c", 0.2655, 0, 0.1576], ["Mg", "4d", 0, 0.2465, 0.2503], ["Mg", "4e", 0.5, 0.2441, 0.758], ["Mg", "8f", 0.2559, 0.2474, 0.4161], ["Hf", "2b", 0.5, 0, 0.5081], ["Zn", "2b", 0.5, 0, 0.9938]], "relaxed_in": "r²SCAN", "starting_structure": "a calculated one from the Alexandria database"}, "values": {"sites": {"Mg1": {"Vzz_1e21_V_per_m2": 0.4, "asymmetry": 0.34, "isotope": "25Mg", "quadrupole_coupling_size_MHz": 1.92, "highest_NQR_line_MHz": 0.564}, "Mg2": {"Vzz_1e21_V_per_m2": 0.51, "asymmetry": 0.01, "isotope": "25Mg", "quadrupole_coupling_size_MHz": 2.46, "highest_NQR_line_MHz": 0.737}, "Mg3": {"Vzz_1e21_V_per_m2": -0.65, "asymmetry": 0.14, "isotope": "25Mg", "quadrupole_coupling_size_MHz": 3.1, "highest_NQR_line_MHz": 0.928}, "Mg4": {"Vzz_1e21_V_per_m2": 0.15, "asymmetry": 0.11, "isotope": "25Mg", "quadrupole_coupling_size_MHz": 0.726, "highest_NQR_line_MHz": 0.217}, "Mg5": {"Vzz_1e21_V_per_m2": 0.24, "asymmetry": 0.87, "isotope": "25Mg", "quadrupole_coupling_size_MHz": 1.15, "highest_NQR_line_MHz": 0.312}, "Mg6": {"Vzz_1e21_V_per_m2": -1.66, "asymmetry": 0.21, "isotope": "25Mg", "quadrupole_coupling_size_MHz": 7.98, "highest_NQR_line_MHz": 2.37}, "Mg7": {"Vzz_1e21_V_per_m2": -0.69, "asymmetry": 0.28, "isotope": "25Mg", "quadrupole_coupling_size_MHz": 3.31, "highest_NQR_line_MHz": 0.979}, "Hf": {"Vzz_1e21_V_per_m2": 4.66, "asymmetry": 0.03, "isotope": "177Hf", "quadrupole_coupling_size_MHz": 379, "highest_NQR_line_MHz": 81.3}, "Zn": {"Vzz_1e21_V_per_m2": -5.86, "asymmetry": 0.0, "Vzz_axis": "along b (towards a neighbouring Hf)", "isotope": "67Zn", "quadrupole_coupling_size_MHz": 17.3, "highest_NQR_line_MHz": 5.19}}}, "ground_state": {"method": "r²SCAN", "program": "dft", "energy_above_hull_meV_per_atom": 66, "magnetic_order": "none"}, "notes_on_the_results": {"notes": ["At Mg1, Mg2, Mg3, Mg4, Mg5, Mg6, Mg7 and Hf, a coarser mesh of k-points may change the gradient by up to a quarter, or by 0.04 × 10²¹ V/m² where it is small.", "Where the asymmetry is near 1, Vzz's sign and axis say little.", "The remaining notes are on the crystal's structure and ground state.", "Learned potentials relaxed some other structures of this formula and put them higher, and DFT didn't calculate them, so one may still be lower."]}, "run_times": {"this_property": ["r²SCAN single point with electric field gradients, 2 runs (16 atoms): 11 s (320 k-points) and 45 s (600 k-points) on 16 vCPUs."]}}